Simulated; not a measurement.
{"material": "amorphous SiO₂/largely crystalline HfO₂ with an oxide layer of 50% C and 50% Sr", "family": "dipole layers between amorphous silica and largely crystalline hafnia", "design": {"dopant": "C", "codopant": "Sr", "share": 50}, "added_cations_1e14_per_cm2": {"C": 3.63, "Sr": 3.63}, "method": "Learned potentials made this structure. NEP89 quenched the two films, and PET-MAD relaxed them, and then, with every mass set to 25 u, melted the middle of the stack at 5000 K, held it at 3200 K for 4.5 ps, cooled it to 1400 K in 9 ps and then to 100 K, and relaxed it. r²SCAN at 500 eV (PAW, Γ point, dipole correction) then relaxed it for up to 12 steps, towards 0.12 eV/Å. Atoms tagged 0 stayed where the potentials put them, and those tagged 2 moved as one body. The undoped stacks' and crystalline oxides' values were calculated beforehand in the DFT code, with the same PAW files. A threshold shift is the vacuum step of a blank, which is the same stack with a layer of HfO₂, less this stack's. In trials with C alone, no chain of bonds joined the silica to the hafnia in 12 of 16 cells. The shift of such a cell is that of two separate faces with the oxide between them, and not of a bonded gate stack. About half of the carbon was free CO₂.", "check_against_measurements": "This method missed its check: for six elements, differences between mean shifts were 0.32 V off, where 0.25 was allowed and predicting no change gives 0.44. That supports a large change's direction, and not its size. The other quantities are unchecked. No measured shift was compared for C. Measured with Sr alone, in other stacks: the most negative of five caps of unknown dose (Kirsch et al., Applied Physics Letters, 2008), whose shifts were 0.25 to 0.6 V in size (Sivasubramani et al., VLSI Symposium 2007).", "limits": "There is no silicon channel, gate metal or fixed charge, and the layer was put at the interface by hand. The potentials have no explicit long-range electrostatics. PET-MAD's energies favour large dipoles more than r²SCAN's do, so it probably exaggerates differences between layers. The slab's free faces can set its gap. The melt's height is fixed by an assumed volume for each oxide, which the added thickness mostly repeats.", "note": "This is one small glass. Its step scatters from glass to glass by 0.6 to 1.2 V, depending on the layer, so only the mean of many is a prediction. A state's shares are as the DFT code divides it among the atoms, and another division would give other shares.", "zero_of_the_shifts": "The blank only adds HfO₂ to HfO₂, which should shift nothing, yet its vacuum step lies 0.26 ± 0.05 V from that of the stack with no layer, for an unknown cause. So the zero of these shifts is unsure by about that much, and those from the blank were mostly more negative than the measured ones.", "threshold_shift_of_all_cells_V": {"mean": -0.908, "standard_error": 0.102, "cells": 125, "mean_from_the_stack_with_no_layer": -0.639}, "r2SCAN": {"vacuum_step_hafnia_less_silica_eV": -0.181, "slab_gap_eV": 4.141, "highest_filled_state_shares": {"Si": 0.0, "O": 0.93, "Hf": 0.06, "Sr": 0.0, "C": 0.0}, "lowest_empty_state_shares": {"Si": 0.06, "O": 0.49, "Hf": 0.44, "Sr": 0.01, "C": 0.0}, "threshold_shift_V": -1.086, "largest_force_left_eV_per_angstrom": 0.384, "dopants": {"C": {"effective_coordination_number": 2.85, "oxygen_bond_angstrom": 1.278, "share_of_its_oxygens_on_Si": 0.25, "share_of_its_oxygens_on_Hf": 0.42}, "Sr": {"effective_coordination_number": 5.59, "oxygen_bond_angstrom": 2.528, "share_of_its_oxygens_on_Si": 0.22, "share_of_its_oxygens_on_Hf": 0.56}}, "Si_O_Si_bridges": 45, "oxygens_on_one_Si": 6, "O_O_bonds": 0}, "structure_from_the_learned_potentials": {"cell_angstrom": [10.5, 10.5, 30.0], "elements": "Si O Si O O O O O O Si O O Si O O O Si O O O Si O O O Si O O O O O Si O Si Si Si Si Si Si O O O O O Si Si O O O Si O O Si O Si Si O O Si O Si O O O O Si O O O O O Si O O O O Hf O O O O Hf O O Hf O Hf Hf O O O O O Hf O Hf O Hf O Hf Hf Hf O Hf O Hf O Hf O Hf O O Hf O O Hf O Hf O O O O O O Hf Hf Hf Hf O O O O Hf O O O O O O O O O Hf O O Sr O O O O O C O Sr O Sr O Sr O C O O C C O", "tags": "11010110011110111000000011111010111100011100100100101001100110111001000112222112122212121111211211121212221122211211221112111221122222221111221211111111111111111111", "positions_angstrom": [[9.476, 1.844, 13.49], [8.905, 2.68, 14.71], [9.562, 9.841, 6.728], [0.198, 7.516, 11.844], [8.583, 8.67, 6.12], [10.09, 2.757, 12.266], [1.973, 1.918, 12.172], [3.155, 3.699, 8.284], [9.185, 4.072, 6.024], [0.873, 6.356, 12.748], [2.865, 0.254, 10.272], [9.884, 10.134, 11.093], [7.593, 8.28, 9.94], [2.905, 9.26, 8.016], [3.468, 8.217, 10.584], [6.007, 3.491, 10.178], [2.636, 9.261, 9.622], [1.441, 1.63, 7.719], [7.373, 2.01, 6.203], [2.531, 6.176, 7.733], [7.741, 3.559, 6.655], [5.068, 5.57, 8.013], [2.299, 7.861, 5.793], [6.284, 1.317, 8.475], [2.9, 0.63, 11.86], [1.236, 3.124, 10.042], [9.146, 7.887, 9.968], [10.266, 6.312, 13.998], [8.833, 8.271, 15.452], [8.574, 0.166, 7.745], [8.672, 6.95, 14.589], [7.752, 3.458, 8.31], [3.393, 8.149, 12.241], [7.014, 2.494, 9.378], [5.016, 4.441, 11.039], [8.421, 0.386, 11.195], [7.122, 0.737, 7.218], [2.515, 6.272, 6.116], [0.587, 4.054, 7.739], [2.831, 9.672, 12.633], [8.387, 0.846, 12.757], [3.888, 5.262, 10.192], [2.121, 0.061, 5.815], [1.067, 1.28, 6.15], [6.249, 6.927, 12.33], [4.037, 5.784, 5.639], [10.129, 0.573, 5.816], [1.115, 8.801, 9.774], [3.575, 5.255, 8.568], [0.416, 9.106, 7.24], [5.758, 5.353, 12.161], [7.108, 8.424, 6.819], [6.377, 3.842, 19.564], [5.492, 5.781, 6.453], [1.964, 9.177, 6.69], [7.379, 9.758, 10.623], [4.919, 7.802, 12.749], [1.657, 3.068, 8.455], [7.347, 8.009, 8.379], [1.026, 3.196, 11.661], [6.672, 7.295, 10.813], [6.373, 9.893, 6.66], [2.4, 7.012, 12.904], [1.16, 4.797, 12.181], [10.354, 8.61, 10.719], [0.985, 2.749, 5.441], [1.237, 5.369, 5.568], [8.078, 1.744, 10.349], [6.233, 7.219, 6.187], [6.572, 4.59, 6.127], [0.334, 4.105, 6.138], [8.231, 5.716, 15.554], [7.537, 6.987, 13.324], [2.387, 8.102, 22.738], [0.624, 3.168, 24.554], [4.136, 6.988, 23.025], [5.882, 5.582, 22.539], [0.92, 4.124, 20.325], [3.67, 3.791, 18.262], [7.64, 0.362, 24.49], [4.095, 8.009, 19.082], [4.132, 3.172, 24.552], [0.63, 0.36, 24.496], [4.13, 1.737, 23.027], [0.39, 0.214, 16.175], [0.636, 6.985, 23.032], [9.543, 5.373, 20.286], [7.628, 3.171, 24.549], [4.142, 4.172, 20.77], [3.958, 7.624, 16.791], [2.324, 4.479, 16.159], [0.195, 0.839, 14.043], [9.378, 4.321, 24.127], [9.068, 3.727, 19.446], [5.822, 5.473, 20.379], [2.374, 0.325, 22.542], [5.973, 10.071, 20.486], [0.761, 9.294, 20.675], [4.886, 2.576, 19.511], [2.378, 4.32, 24.127], [2.369, 0.137, 20.329], [5.88, 2.853, 22.732], [9.486, 10.213, 20.378], [4.128, 5.612, 24.493], [0.626, 1.735, 23.025], [4.142, 8.42, 24.553], [3.606, 5.485, 17.217], [6.372, 1.22, 19.644], [5.881, 4.322, 24.121], [7.636, 8.421, 24.551], [5.886, 8.105, 22.73], [0.721, 7.888, 19.16], [0.726, 6.69, 20.857], [9.379, 5.581, 22.546], [2.508, 5.256, 20.501], [4.559, 2.739, 15.816], [9.389, 9.573, 24.122], [9.389, 8.103, 22.738], [2.444, 6.386, 18.707], [2.35, 9.063, 18.729], [9.971, 6.271, 18.534], [0.641, 8.418, 24.559], [4.093, 6.8, 20.856], [2.542, 2.514, 17.005], [0.124, 2.494, 19.242], [7.631, 1.737, 23.021], [5.889, 9.57, 24.122], [7.766, 9.471, 20.959], [0.576, 1.34, 20.919], [5.883, 0.328, 22.539], [7.627, 5.614, 24.499], [7.636, 6.988, 23.026], [4.132, 0.362, 24.495], [2.377, 2.849, 22.742], [9.384, 0.328, 22.535], [2.372, 5.577, 22.543], [4.016, 9.405, 20.6], [2.167, 1.518, 18.831], [3.988, 1.463, 20.931], [5.896, 8.826, 18.873], [0.63, 5.61, 24.504], [2.387, 9.571, 24.127], [7.695, 6.314, 20.66], [9.378, 2.855, 22.733], [6.742, 3.896, 14.879], [4.434, 1.108, 12.335], [6.013, 8.038, 15.951], [1.97, 1.473, 15.255], [0.606, 2.893, 17.357], [4.17, 3.287, 11.903], [0.854, 0.832, 15.215], [5.05, 6.005, 15.758], [10.352, 4.744, 16.164], [4.533, 1.44, 17.574], [7.734, 7.325, 17.77], [9.306, 1.018, 18.92], [8.558, 0.09, 16.713], [9.537, 8.888, 18.751], [5.241, 1.937, 16.578], [5.22, 6.204, 18.586], [5.962, 2.533, 13.016], [5.071, 7.291, 16.124], [4.903, 2.318, 12.458], [6.462, 1.716, 16.406]]}, "structure_after_r2SCAN": {"cell_angstrom": [10.5, 10.5, 30.0], "elements": "Si O Si O O O O O O Si O O Si O O O Si O O O Si O O O Si O O O O O Si O Si Si Si Si Si Si O O O O O Si Si O O O Si O O Si O Si Si O O Si O Si O O O O Si O O O O O Si O O O O Hf O O O O Hf O O Hf O Hf Hf O O O O O Hf O Hf O Hf O Hf Hf Hf O Hf O Hf O Hf O Hf O O Hf O O Hf O Hf O O O O O O Hf Hf Hf Hf O O O O Hf O O O O O O O O O Hf O O Sr O O O O O C O Sr O Sr O Sr O C O O C C O", "tags": "11010110011110111000000011111010111100011100100100101001100110111001000112222112122212121111211211121212221122211211221112111221122222221111221211111111111111111111", "positions_angstrom": [[9.504, 1.63, 13.364], [9.036, 2.432, 14.639], [9.562, 9.841, 6.728], [0.285, 7.487, 11.802], [8.583, 8.67, 6.12], [10.084, 2.631, 12.19], [1.974, 1.856, 12.166], [3.155, 3.699, 8.284], [9.185, 4.072, 6.024], [0.915, 6.267, 12.666], [2.822, 0.191, 10.286], [9.84, 10.076, 11.007], [7.553, 8.206, 9.945], [2.905, 9.26, 8.016], [3.427, 8.144, 10.546], [5.966, 3.488, 10.093], [2.599, 9.213, 9.615], [1.441, 1.63, 7.719], [7.373, 2.01, 6.203], [2.531, 6.176, 7.733], [7.741, 3.559, 6.655], [5.068, 5.57, 8.013], [2.299, 7.861, 5.793], [6.284, 1.317, 8.475], [2.862, 0.537, 11.882], [1.237, 3.06, 10.02], [9.096, 7.779, 10.038], [10.297, 6.164, 13.868], [8.761, 7.983, 15.314], [8.574, 0.166, 7.745], [8.708, 6.692, 14.412], [7.752, 3.458, 8.31], [3.398, 8.057, 12.205], [7.007, 2.49, 9.366], [4.975, 4.38, 11.002], [8.375, 0.32, 11.118], [7.122, 0.737, 7.218], [2.515, 6.272, 6.116], [0.587, 4.054, 7.739], [2.809, 9.562, 12.613], [8.307, 0.74, 12.677], [3.856, 5.246, 10.189], [2.121, 0.061, 5.815], [1.067, 1.28, 6.15], [6.237, 6.821, 12.271], [4.037, 5.784, 5.639], [10.129, 0.573, 5.816], [1.072, 8.752, 9.708], [3.575, 5.255, 8.568], [0.416, 9.106, 7.24], [5.73, 5.259, 12.121], [7.108, 8.424, 6.819], [6.355, 3.009, 18.724], [5.492, 5.781, 6.453], [1.964, 9.177, 6.69], [7.326, 9.699, 10.572], [4.928, 7.724, 12.689], [1.657, 3.068, 8.455], [7.347, 8.009, 8.379], [1.028, 3.109, 11.631], [6.582, 7.215, 10.737], [6.373, 9.893, 6.66], [2.444, 6.884, 12.856], [1.169, 4.706, 12.104], [10.336, 8.546, 10.687], [0.985, 2.749, 5.441], [1.237, 5.369, 5.568], [8.068, 1.709, 10.308], [6.233, 7.219, 6.187], [6.572, 4.59, 6.127], [0.334, 4.105, 6.138], [8.298, 5.395, 15.294], [7.61, 6.819, 13.128], [2.577, 7.13, 22.231], [0.814, 2.197, 24.046], [4.326, 6.017, 22.518], [6.071, 4.61, 22.032], [1.053, 3.235, 19.883], [3.46, 3.128, 18.012], [7.83, -0.61, 23.983], [4.211, 7.145, 18.62], [4.322, 2.201, 24.044], [0.82, -0.612, 23.989], [4.319, 0.766, 22.519], [0.261, -0.388, 15.752], [0.826, 6.014, 22.524], [9.704, 4.495, 19.845], [7.817, 2.2, 24.042], [4.364, 3.215, 20.359], [3.98, 6.86, 16.363], [2.277, 3.814, 15.741], [0.173, 0.51, 13.717], [9.568, 3.349, 23.619], [9.128, 2.813, 19.154], [5.966, 4.536, 19.836], [2.564, -0.647, 22.034], [6.012, 9.334, 19.934], [0.949, 8.37, 20.246], [4.885, 1.73, 18.935], [2.568, 3.349, 23.619], [2.51, -0.774, 19.831], [6.069, 1.881, 22.224], [9.645, 9.297, 19.915], [4.318, 4.64, 23.985], [0.816, 0.763, 22.517], [4.332, 7.449, 24.046], [3.736, 4.684, 16.693], [6.371, 0.363, 18.828], [6.071, 3.35, 23.613], [7.825, 7.449, 24.044], [6.076, 7.133, 22.222], [0.902, 7.006, 18.722], [0.922, 5.759, 20.37], [9.569, 4.609, 22.038], [2.704, 4.3, 19.932], [4.647, 2.667, 15.546], [9.579, 8.602, 23.615], [9.579, 7.131, 22.231], [2.583, 5.594, 18.218], [2.484, 8.263, 18.259], [10.108, 5.395, 18.088], [0.83, 7.446, 24.051], [4.273, 5.83, 20.334], [2.49, 1.859, 16.605], [0.205, 1.638, 18.85], [7.821, 0.765, 22.513], [6.078, 8.599, 23.614], [7.833, 8.746, 20.373], [0.754, 0.407, 20.424], [6.073, -0.643, 22.032], [7.817, 4.642, 23.991], [7.825, 6.016, 22.518], [4.322, -0.61, 23.988], [2.567, 1.877, 22.234], [9.574, -0.644, 22.028], [2.562, 4.605, 22.036], [4.137, 8.464, 20.163], [2.335, 0.729, 18.367], [4.25, 0.462, 20.399], [5.963, 8.027, 18.377], [0.82, 4.638, 23.996], [2.577, 8.599, 23.62], [7.829, 5.402, 20.16], [9.568, 1.884, 22.226], [6.856, 3.626, 14.579], [4.395, 1.012, 12.341], [5.976, 7.457, 15.469], [2.029, 0.707, 14.93], [0.587, 2.16, 16.969], [4.145, 3.177, 11.811], [0.819, 0.247, 14.871], [5.091, 5.399, 15.19], [10.364, 4.181, 15.899], [4.544, 0.905, 16.869], [7.82, 6.678, 17.477], [9.404, 0.158, 18.525], [8.346, -0.341, 16.409], [9.716, 7.986, 18.359], [5.267, 1.611, 16.031], [5.358, 5.377, 18.053], [6.062, 2.399, 12.652], [5.08, 6.652, 15.635], [4.913, 2.204, 12.302], [6.436, 1.327, 15.716]]}, "run_times": ["melt and quench of 2 cells with the learned potential PET-MAD, 64 runs (164 atoms): 3,120 to 6,365 s each on 4 vCPUs (AMD EPYC, Intel Xeon).", "r²SCAN relaxation, 126 runs (164 atoms): 110 to 1,113 s each on 16 vCPUs (AMD EPYC, Intel Xeon).", "HSE06 single point, 4 runs (164 atoms): 417 to 576 s each on 16 vCPUs (AMD EPYC)."]}